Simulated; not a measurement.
{"property": "capture of carriers at a defect's level", "host": "bixbyite Y₂O₃", "formula": "Y2O3", "space_group": "Ia-3", "defect": "an interstitial O", "symbol": "O_i", "level": "(-1/-2)", "series": ["Capture at the levels of O_i in bixbyite Y₂O₃", "Capture at the (-1/-2) level of O_i in bixbyite Y₂O₃, alone and with a neighbouring defect", "Capture at the (-1/-2) level of interstitials in bixbyite Y₂O₃", "Capture at the (-1/-2) level of interstitial O, in several hosts"], "method": "Every value is calculated by DFT, and not measured, in our plane-wave PAW DFT code. Each is under its method's name: the screened hybrid HSE06; DD-r²SCAN, which is r²SCAN with a share of 1/ε∞ = 0.267 of unscreened exact exchange; the middle-range hybrid HISS; or plain r²SCAN, whose gap is too narrow. The cell has 160 sites, on r²SCAN's lattice, with one mean-value k-point and smooth cutoffs centred on 510 eV (HSE06 and HISS) and 540 eV (DD-r²SCAN and r²SCAN). Each charge's start came from a search of many sites, shapes and spins in r²SCAN and HSE06, on an earlier build. HSE06 relaxed those starts. To find two states that a downhill path joins, one charge's structure is then given the other charge and relaxed. Each method relaxed both states at those spins, and followed each along the line through the minima, with closed shells kept unpolarised. Lower electronic states were searched for at both minima's structures, and not at the other points. The points take a looser SCF tolerance than the default, which moved a test's energy by under 0.2 meV. Where the carrier leaves its orbital on the defect, the difference of the two curves is extended as a straight line. Levels have Kumagai and Oba's correction (Phys. Rev. B 89, 195205), and count from that method's own band edges. The ions beyond the cell are added, as a second vibration that a point charge displaces, to the relaxation energies, Huang–Rhys factors, light, barriers and cross-sections. Cross-sections follow Alkauskas, Yan and Van de Walle (Phys. Rev. B 90, 075202), on each method's anharmonic curves. All take HSE06's electron–phonon coupling with the bands within 26 meV of the edge, uncorrected for the cell's charge, and a point charge's Sommerfeld factor at HSE06's harmonic mean mass. That analysis is by our own code. There is no spin–orbit coupling, dispersion term, vibrational entropy or narrowing of the gap by vibrations.", "lab_check": {"result": "This kind missed most of the marks that were set before it was compared with measurements. Only its levels passed. The figures are HSE06's, mostly for Si, Ge and GaN, and no gate oxide or silicon nitride was checked.", "levels": "Passed in HSE06 and DD-r²SCAN, and missed in the other two. 55 of 57 were found, and missed by 0.13 eV on average (10% of the gap), and by up to 0.67. DD-r²SCAN's missed by 0.13, HISS's by 0.18 and r²SCAN's by 0.28. Differences within a host missed by 0.14 eV, which is 90% of their mean size, though those over 0.2 eV had the right sign in 93% of pairs. The only three in oxides (Ga₂O₃ and ZnO) were all about 0.4 eV too shallow (34 to 71% of their depth). HSE06's gaps of GaN and AlN are 8% too narrow, and the other hybrids' 5 to 16% too wide. Oxides' gaps may be further off.", "relaxation_energies": "Missed. 20 were too large by 0.17 eV on average (53% of the measured mean), as an offset and not a factor, and the other hybrids' were larger still. In GaN about 0.07 eV of that comes from how the measured ones are defined. Changes within a host were good to 28%, and those over 0.1 eV had the right sign in 96% of pairs. Ten phonon energies were 37% too low, largely as they leave out the ions beyond the cell.", "light": "Missed. All 16 energies were too low, by 0.45 eV on average (17%; DD-r²SCAN's missed by 12% and HISS's by 11%) and by up to 1.3 in ZnO, though changes over 0.2 eV within a host all had the right sign. Ten widths in GaN were within 11% on average, but their order was unreliable.", "cross_sections": "Missed badly. 30 of 44 got a value. The 16 that release under three times their relaxation energy were off by a median factor of 10, and by up to 10⁵. The other 14 were off by a median factor of about 6,000, and by up to 10¹⁰ or more, nearly all too low, as were all 7 at attractive centres.", "barriers": "Missed. The cross-sections' own had a value for only 11, which missed by 0.02 eV on average, or as much as their size. Of the 16 classical barriers on the curves, 8 were under 0.1 eV, and the rest were 0.12 to 2.3 eV. So a high barrier or a small cross-section here doesn't show that the real capture is slow."}, "known_error": "A random sample, of 69 levels of 25 defects, was repeated in HSE06 in a cell about twice as large, at one k-point. In gaps over 2 eV the levels moved by 0.3% of the gap on average, the relaxation energies by 1.5% of their mean and the barriers by 5% of theirs. In narrower gaps those were 1.3%, 7% and 27%, the last mostly in a few cases. Cross-sections typically moved under twofold, but at worst by over 10⁵ (in Ge). By the later, fuller set of those repeats, about one in nine distances between the minima, and one in seven Huang–Rhys factors, moved by 10% or more. Searching 26 crossings in all coordinates changed their barriers by about 20% of their mean, and lowered 5 by over 0.1 eV. In a small cell, VASP's HSE06 repeated 172 sums of the two relaxation energies to 0.3% of their mean in the wider gaps, and to 0.5% in the narrower. In one more it ended in another electronic state, and was 55% higher. A barrier that rests on an extended curve is rough. Searching 61 defects again, with three times the random moves, found a lower state at 7 of their 183 stable charges (4%).", "definitions": "Q is the mass-weighted distance along the straight line from the higher charge's minimum (x = 0) to the lower's (x = 1). A charge's relaxation energy is its energy at the other's structure above its own minimum. Its phonon energy is from the cell's curvature along Q about that minimum, and its Huang–Rhys factor counts the phonons in its relaxation. A barrier on the curves is the least classical energy at which the two states meet, with the carrier at its band's edge. Tunnelling or a crossing off the line can make a real activation energy far lower, and a repulsive centre's field adds to it. Marcus's is (released − λ)²/4λ, for the mean relaxation energy λ, where the two are within twofold. A capture is inverted if it releases more than the final charge's relaxation energy. Light's energies are vertical ones, between the level and that band's edge. They're given where they lie in the gap and both charges keep the carrier on the defect, and don't show that it glows. A width is at half height, for a Gaussian. It takes one vibration along the line for all those in the cell, and so is narrower than they would give wherever soft and stiff ones both take part. A cross-section is for direct capture by many phonons alone, into one final structure, and is the coefficient over √(3kT/m), with the density-of-states mass. It leaves out capture through excited or hydrogen-like states, other vibrations, Auger capture and light, so a real one can be far larger. The carrier is taken to be in its band, though many oxides trap holes by themselves. A host's atom between the sites, with an empty site beside it, has sometimes just swung aside by about 1 Å, with its bonds whole. A small v is a vacancy.", "notes_with_values_in_HSE06_unless_they_name_another_method": ["In this host HSE06 traps a hole with no defect, about 0.13 eV from its band's edge. So a defect binds one only by as much as its level is deeper than that."], "band_gap_eV": {"HSE06": 5.66, "DD-r²SCAN": 6.82, "HISS": 6.42, "r²SCAN": 4.67}, "level_above_valence_band_eV": {"HSE06": 1.65, "DD-r²SCAN": 2.42, "HISS": 2.21, "r²SCAN": 1.05}, "distance_between_the_minima_u½Å": {"HSE06": 3.2, "DD-r²SCAN": 3.2, "HISS": 3.22, "r²SCAN": 2.91}, "longest_move_of_an_atom_Å": {"HSE06": 0.18, "DD-r²SCAN": 0.17, "HISS": 0.16, "r²SCAN": 0.16}, "part_of_each_relaxation_energy_from_ions_beyond_the_cell_eV": 0.29, "states": [{"charge": -1, "net_spin_μB": 1, "structure_in_HSE06": "One O lies between the sites, with 4 Y at 2.26 to 2.46 Å and 6 O at 2.29 to 2.71 Å.", "relaxation_is_a_rough_one_from_an_extended_curve_in": "r²SCAN", "relaxation_energy_eV": {"HSE06": 1.24, "DD-r²SCAN": 1.45, "HISS": 1.52, "r²SCAN": 0.9}, "phonon_energy_meV": {"HSE06": 30, "DD-r²SCAN": 32, "HISS": 32, "r²SCAN": 28}, "Huang_Rhys_factor": {"HSE06": 35.0, "DD-r²SCAN": 40.0, "HISS": 42.0, "r²SCAN": 26.0}}, {"charge": -2, "net_spin_μB": 0, "structure_in_HSE06": "One O lies between the sites, with 4 Y at 2.21 to 2.22 Å and 6 O at 2.64 to 2.68 Å.", "relaxation_energy_eV": {"HSE06": 1.7, "DD-r²SCAN": 1.72, "HISS": 1.75, "r²SCAN": 1.43}, "phonon_energy_meV": {"HSE06": 35, "DD-r²SCAN": 35, "HISS": 35, "r²SCAN": 34}, "Huang_Rhys_factor": {"HSE06": 45.0, "DD-r²SCAN": 45.0, "HISS": 45.0, "r²SCAN": 37.0}}], "electron_capture": {"reaction": "O_i(-1) + e⁻ → O_i(-2)", "centre": "repulsive", "energy_released_eV": {"HSE06": 4.0, "DD-r²SCAN": 4.4, "HISS": 4.21, "r²SCAN": 3.62}, "Marcus's_barrier_eV": {"HSE06": 1.09, "DD-r²SCAN": 1.25, "HISS": 1.01, "r²SCAN": 1.29}, "emitted_light_eV": {"HSE06": 2.3, "DD-r²SCAN": 2.68, "HISS": 2.45, "r²SCAN": 2.19}, "its_width_at_0_K_eV": {"HSE06": 0.64, "DD-r²SCAN": 0.63, "HISS": 0.64, "r²SCAN": 0.61}, "absorbed_light_that_frees_the_carrier_eV": {"HSE06": 5.25, "DD-r²SCAN": 5.85, "HISS": 5.73}, "direct_multiphonon_cross_section_at_300_K_cm²": {"HSE06": "under 1e-24", "DD-r²SCAN": "under 1e-24", "HISS": "under 1e-24", "r²SCAN": "under 1e-24"}, "in_HSE06": {"coupling_eV_per_u½Å": 0.0008, "coupling_taken_at": "O_i(-2)", "Sommerfeld_factor_at_300_K": 0.015}}, "hole_capture": {"reaction": "O_i(-2) + h⁺ → O_i(-1)", "centre": "attractive", "energy_released_eV": {"HSE06": 1.65, "DD-r²SCAN": 2.42, "HISS": 2.21, "r²SCAN": 1.05}, "barrier_rests_on_an_extended_curve_in": "HSE06, DD-r²SCAN, HISS and r²SCAN", "barrier_on_the_curves_eV": {"HSE06": 0.06, "r²SCAN": 0.01}, "Marcus's_barrier_eV": {"HSE06": 0.01, "DD-r²SCAN": 0.11, "HISS": 0.05, "r²SCAN": 0.0}, "emitted_light_eV": {"HSE06": 0.41, "DD-r²SCAN": 0.97, "HISS": 0.7}, "its_width_at_0_K_eV": {"DD-r²SCAN": 0.51, "HISS": 0.53}, "absorbed_light_that_frees_the_carrier_eV": {"HSE06": 3.35, "DD-r²SCAN": 4.14, "HISS": 3.97, "r²SCAN": 2.48}, "doubts_on_the_cross_section": "With the coupling at O_i(-2) instead, HSE06 gives 1.2e-14 cm². A value over 1.5e-14 cm² passes what s-wave scattering allows at 300 K, so it only shows that the capture is very fast.", "direct_multiphonon_cross_section_at_300_K_cm²": {"HSE06": 2e-13, "DD-r²SCAN": 2.9e-15, "HISS": 4.9e-14, "r²SCAN": 6.7e-13}, "its_range_among_the_hybrids_in_decades": 1.8, "in_HSE06": {"coupling_eV_per_u½Å": 0.019, "coupling_taken_at": "O_i(-1)", "Sommerfeld_factor_at_300_K": 40.0, "coefficient_at_300_K_cm³_per_s": 1.4e-06, "cross_section_cm²": {"150 K": 3e-13, "450 K": 1.7e-13}, "its_activation_energy_near_300_K_eV": -0.01}}, "agreement_between_methods": {"the_level_lies": {"in the gap's lower half": "HSE06, DD-r²SCAN, HISS and r²SCAN"}, "the_lower_barrier_on_the_curves_is": {"the hole's": "HSE06, DD-r²SCAN, HISS and r²SCAN"}, "the_electron's_capture_is": {"inverted": "HSE06, DD-r²SCAN, HISS and r²SCAN"}, "the_hole's_capture_is": {"inverted": "HSE06, DD-r²SCAN, HISS and r²SCAN"}, "range_of_λ_among_the_hybrids_as_percent_of_its_mean": 10}, "atoms_in_HSE06": {"orbital_that_takes_the_carrier": "By Löwdin's projections at x = 0.5 and one k-point, which can make like atoms differ, it has 54% on O1 (mostly p), 20% on O2 (mostly p) and 6% on O7 (mostly p), and 1% on the half of the atoms that is furthest from the defect.", "bonds_and_near_distances_that_change_most_Å_from_-1_to_-2": ["O1–O2 2.29 → 2.64", "Y4–O1 2.458 → 2.211", "Y2–O9 2.358 → 2.526", "O10–Y4 2.371 → 2.526", "Y1–O8 2.381 → 2.526", "Y3–O1 2.362 → 2.220", "Y5–O2 2.319 → 2.223"], "columns": "atom | place at x = 0, in Å from the defect's middle | move to x = 1, in Å | moments at x = 0 and 1, in μB | Bader charges likewise", "nearest_atoms": ["O1 | 0.00 0.00 0.00 | 0.18 0.00 -0.04 | 0.62 0.00 | -1.00 -1.43", "Y1 | -0.92 -1.56 1.36 | 0.02 0.12 -0.10 | 0.00 0.00 | 2.25 2.24", "Y2 | -1.29 1.41 -1.23 | 0.04 -0.12 0.12 | 0.00 0.00 | 2.25 2.24", "O2 | -2.25 0.07 0.42 | -0.16 -0.04 0.03 | 0.25 0.00 | -1.32 -1.47", "Y3 | 1.45 1.33 1.30 | 0.01 -0.06 -0.06 | 0.01 0.00 | 2.25 2.24", "Y4 | 1.51 -1.16 -1.56 | -0.03 0.08 0.08 | 0.02 0.00 | 2.25 2.24", "O3 | 0.10 0.02 2.64 | 0.00 0.02 0.00 | 0.00 0.00 | -1.47 -1.47", "O4 | 0.67 -2.56 0.00 | 0.00 -0.03 -0.01 | 0.01 0.00 | -1.46 -1.47", "O5 | 0.23 0.47 -2.60 | -0.03 0.02 -0.03 | 0.01 0.00 | -1.47 -1.47", "O6 | 0.22 2.67 -0.13 | 0.00 0.01 0.01 | 0.00 0.00 | -1.47 -1.47", "O7 | 2.71 -0.07 0.00 | 0.15 -0.01 0.00 | 0.04 0.00 | -1.46 -1.47", "Y5 | -3.66 -1.21 -0.90 | -0.04 0.01 0.01 | 0.01 0.00 | 2.23 2.22", "O8 | -2.63 -2.38 2.79 | -0.03 0.00 0.01 | 0.00 0.00 | -1.49 -1.49", "O9 | -2.19 2.84 -2.88 | -0.01 0.00 0.00 | 0.00 0.00 | -1.49 -1.49", "O10 | 2.98 -2.81 -2.40 | 0.03 -0.03 -0.02 | 0.00 0.00 | -1.49 -1.49"]}, "curves_in_HSE06": {"columns": "x | Q in u½Å | the cell's energy in eV above its own minimum, of O_i(-1) | of O_i(-2). Brackets mark a point that the curve leaves out, as one charge's electrons are changing their state there or before it, and a dash one that wasn't obtained.", "points": ["-1.39 | -4.44 | 2.625 | (7.883)", "-1.05 | -3.35 | 1.420 | 5.924", "-0.70 | -2.26 | 0.616 | 4.092", "-0.36 | -1.15 | 0.153 | 2.589", "0.00 | 0.00 | 0.000 | 1.407", "0.25 | 0.80 | 0.069 | 0.796", "0.50 | 1.60 | 0.267 | 0.357", "0.75 | 2.40 | 0.573 | 0.090", "1.00 | 3.20 | 0.949 | 0.000", "1.31 | 4.20 | (1.361) | 0.146", "1.63 | 5.21 | – | 0.611", "1.94 | 6.22 | – | 1.414", "2.26 | 7.24 | – | 2.618"]}, "host_crystal": {"primitive_cell_Å": ["5.3045 5.3045 5.3045", "5.3045 -5.3045 -5.3045", "-5.3045 5.3045 -5.3045"], "supercell_matrix": [[-1, 1, 0], [0, -1, 1], [1, 2, 1]], "nearest_image_Å": 15, "means_over_directions_in_r²SCAN": {"optical_permittivity": 3.75, "static_permittivity": 12.8, "mean_longitudinal_optical_phonon_meV": 74}, "masses_of_one_band_and_valley_in_HSE06": {"electron": {"density_of_states": 0.52, "harmonic_mean": 0.52}, "hole": {"density_of_states": 2.9, "harmonic_mean": 2.5}}}, "notes_on_the_results": {"notes_with_values_in_HSE06_unless_they_name_another_method": ["O_i(-1) is never the lowest charge (a negative U), by at least 0.40 eV: 0 and -2 are equal at 2.05 eV from the valence band's edge."]}, "run_times": ["HSE06 relaxation and search for lower electronic states in our DFT code, 3 runs (161 atoms): 27 to 43 s each on one H100.", "HSE06 in our DFT code: both charges' relaxations, the points of both curves, and the searches for lower electronic states (161 atoms): 257 s on one H100.", "HSE06 relaxation of the perfect supercell, and band edges in the primitive cell, in our DFT code (160 atoms): 20 s on one H200.", "HSE06 electron–phonon couplings with the band edges in our DFT code (161 atoms): 301 s on one H100.", "DD-r²SCAN in our DFT code: both charges' relaxations, the points of both curves, and the searches for lower electronic states (161 atoms): 412 s on one H100.", "DD-r²SCAN relaxation of the perfect supercell, and band edges in the primitive cell, in our DFT code (160 atoms): 20 s on one H200.", "HISS in our DFT code: both charges' relaxations, the points of both curves, and the searches for lower electronic states (161 atoms): 330 s on one H100.", "HISS relaxation of the perfect supercell, and band edges in the primitive cell, in our DFT code (160 atoms): 37 s on one H200.", "r²SCAN in our DFT code: both charges' relaxations, the points of both curves, and the searches for lower electronic states (161 atoms): 1,281 s on 32 vCPUs (AMD EPYC 9755).", "r²SCAN relaxation of the perfect supercell, and band edges in the primitive cell, in our DFT code (160 atoms): 18 s on 32 vCPUs (AMD EPYC)."]}